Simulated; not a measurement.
{"subject": "Diffusion of one Pd adatom on bare TiN(100)", "series": ["Adatoms on bare TiN(100), in which the adatom changes", "Pd adatoms on bare faces of compounds and semiconductors, in which the substrate changes"], "substrate": "The cell has Ti₃₆N₃₆ and one adatom, in 8.96 × 8.96 Å at 90°, and is 21.9 Å high. The slab was cut from the bulk crystal, with 4 atomic layers. The lowest 2 are held at the bulk's places. Its lattice constants are r²SCAN+rVV10's. The clean slab was relaxed in each semilocal method, also from one random shake, which found nothing lower by over 0.02 eV.", "method": {"r²SCAN+rVV10": "Plane-wave PAW in the DFT code, with a cutoff of 510 eV (the middle of a smooth one), 4 × 4 k-points shifted off Γ, Gaussian smearing of 0.15 eV extrapolated to zero, and a dipole correction. Spin is collinear, with a free moment. Each site and saddle is converged to 0.03 eV/Å on DFT's own forces, and each saddle's DFT curvature along its path is negative or nearly zero, unless a doubt says otherwise. Forces had an SCF tolerance of 1e-6 eV an atom, which is looser than the default. Each energy had the default, and the program's search for lower electronic states.", "rev-vdW-DF2": "Converged in the same way in the same cell, with a cutoff of 510 eV. Its points began at r²SCAN+rVV10's, and it had no search of its own for other sites or paths.", "RPBE": "Converged in the same way in the same cell, with a cutoff of 510 eV. Its points began at r²SCAN+rVV10's, and it had no search of its own for other sites or paths.", "search": "The learned potential PET-MAD-S v1.6.0, corrected to this case's 12 r²SCAN+rVV10 points, proposed the structures. From 6 unlike places it found 1 site and traced 1 path between sites. Exchange with the surface's atoms isn't covered. Every energy here is DFT's, but which sites a saddle joins, and the stability of each point in other directions, rest on that corrected potential.", "left_out": "The energies have no zero-point or thermal part, and no spin–orbit coupling. The cell is neutral, and the surface has no defects but those named."}, "known_errors": ["Against 87 measured barriers on flat faces, mostly of metals, r²SCAN+rVV10's median error is 26% (0.08 eV), more often too high than too low, which misses our mark of 20%. Between cases that share an adatom or a substrate and differ by over 0.1 eV, it has the right order in 169 of 186 pairs, with a mean error of 47% of the mean difference. The measurements have errors too, and those of different laboratories sometimes differ severalfold. Only 9 of them aren't on metals (Ge(001), Si(001), TiO2(110), graphene), and there the median error is 31% (0.09 eV), or 26% in PBEsol.", "Against 26 measured adsorption energies of metal atoms, nearly all on metals, r²SCAN+rVV10's median error is 26% (0.53 eV; always guessing the measured median gives 15%), and it binds too strongly in 21. That misses our mark of 10%.", "A harder search from other starts, begun on another potential, was made for 19 random cases of this sort (4 slower ones, on the less symmetric faces above all, had not ended, and may do worse). It changed 1 of 18 barriers by over 0.03 eV (+0.12 eV), and 3 more had a value in only one of the searches. Rearranged structures are only met by chance, and it met one over 0.1 eV below the usual search's lowest in 4 of those cases. In one its lowest site was 0.1 eV (3%) lower.", "Thicker or wider slabs of this sort weren't tried with an adatom."], "meanings": "An adsorption energy is from the clean slab and the free atom, and is negative where the atom binds. A barrier for hopping is the highest saddle on the lowest route that was found from the adatom's lowest site to a copy of it, less that site's energy. A structure counts as rearranged, and not as a site, if an atom of the slab has left its place, or if the adatom lies over 2 Å below where it would touch the slab from above (by covalent radii).", "doubts": ["Some of these results are doubtful; see the notes after them."], "energies_eV": {"barrier for hopping, in the easiest direction": {"r²SCAN+rVV10": 0.205, "rev-vdW-DF2": 0.228, "RPBE": 0.171}, "adsorption energy": {"r²SCAN+rVV10": -2.822, "rev-vdW-DF2": -2.635, "RPBE": -1.839}}, "agreement_between_methods": ["The barrier for hopping spans 0.057 eV among these 3 methods, or 28% of their mean size.", "The adsorption energy spans 0.983 eV among these 3 methods, or 40% of their mean size.", "They agree on the sign of each energy that more than one of them gives."], "rates_per_second": {"about": "At 25, 100, 250 and 400 °C, for crossing one copy of that saddle from the site that its barrier counts from, by transition-state theory with no tunnelling or recrossing. Every method takes r²SCAN+rVV10's prefactors, which treat the adatom alone, on a held slab, as a quantum harmonic oscillator. The prefactors haven't been checked against measurements, and an error of 0.1 eV in a barrier changes a rate 49-fold at 25 °C and 5.6-fold at 400 °C.", "hopping, in the easiest direction": {"prefactor": "5.7e11, 5.7e11, 5.7e11, 5.7e11 (from vibrations of 0.9, 0.9 and 5.4 THz at the site, and 1.9 and 4.1 THz across the saddle)", "note": "The barrier is under 3 kT from 400 °C in RPBE. The motion is then no longer by separate hops, and the rate is only a scale.", "r²SCAN+rVV10": "2.0e8, 9.7e8, 6.0e9, 1.7e10", "rev-vdW-DF2": "8.0e7, 4.7e8, 3.6e9, 1.1e10", "RPBE": "7.4e8, 2.8e9, 1.3e10, 3.0e10", "fastest_over_slowest": "9.2, 5.9, 3.5, 2.7"}}, "routes_in_r²SCAN+rVV10": {"barrier for hopping, in the easiest direction": "Routes of this height span the whole plane. On the corrected potential one of them has 1 move, of 3.0 Å, and advances by (-3.0, 0.0) Å."}, "sites_and_saddles_in_r²SCAN+rVV10": {"lowest site": {"nearest_neighbours_A": "1 N at 2.01, 1 Ti at 2.88, 1 Ti at 2.90, 1 Ti at 3.00, 1 Ti at 3.01", "height_over_the_clean_slab's_outermost_atom_A": 1.9, "most_displaced_atom_of_the_slab": "N, by 0.10 Å", "adatom's_Bader_charge_e": -0.32, "adatom's_Hirshfeld_moment_muB": 0.1, "cell's_moment_muB": 0.31, "change_in_the_work_function_eV": 0.42, "atoms_around_the_adatom_A": "Pd 0.00 0.00 0.00; N -0.12 -0.02 -2.00; Ti 1.41 1.50 -2.01; Ti 1.40 -1.53 -2.02; Ti -1.62 1.50 -2.03; Ti -1.62 -1.53 -2.03; N 2.89 -0.02 -1.92; N -0.11 2.98 -1.92; N -0.11 -3.01 -1.92; N -3.11 -0.02 -1.91; Ti -0.11 -0.02 -4.11"}, "saddle of the hop": {"energy_over_the_lowest_site_eV": 0.205, "nearest_neighbours_A": "2 Ti at 2.54", "height_over_the_clean_slab's_outermost_atom_A": 1.99, "most_displaced_atom_of_the_slab": "Ti, by 0.11 Å", "adatom's_Bader_charge_e": -0.45, "adatom's_Hirshfeld_moment_muB": 0.0, "change_in_the_work_function_eV": 0.71, "adatom's_rough_share_of_the_motion_along_the_path": 0.98, "atoms_around_the_adatom_A": "Pd 0.00 0.00 0.00; Ti 0.00 -1.52 -2.03; Ti 0.00 1.52 -2.03; N -1.56 0.00 -2.06; N 1.56 0.00 -2.06; N -1.49 -2.99 -1.99; N -1.49 2.99 -1.99; N 1.49 -2.99 -1.99; N 1.49 2.99 -1.99; Ti -2.99 -1.49 -2.14; Ti -2.99 1.49 -2.14; Ti 2.99 1.49 -2.14; Ti 2.99 -1.49 -2.14"}}, "clean_surface": {"work_function_eV": {"r²SCAN+rVV10": 2.79, "rev-vdW-DF2": 3.18, "RPBE": 2.71}, "top_layer's_d_band_centre_from_the_Fermi_level_eV": {"r²SCAN+rVV10": {"Ti": 0.83}}}, "free_atom": {"moment_muB": {"r²SCAN+rVV10": 0.0, "rev-vdW-DF2": 0.0, "RPBE": 0.0}}, "notes_on_the_results": {"doubts": ["For the lowest site and saddle of the hop, the program warned in r²SCAN+rVV10 that some electron density remains in the middle of the vacuum.", "For the clean slab, the program warned in r²SCAN+rVV10 that it couldn't rule out a lower magnetic state.", "For the lowest site, the program warned in r²SCAN+rVV10 that it couldn't confirm the electronic state as the lowest.", "For the lowest site and saddle of the hop, the program warned in rev-vdW-DF2 that some electron density remains in the middle of the vacuum.", "For the lowest site and saddle of the hop, the program warned in RPBE that some electron density remains in the middle of the vacuum."]}, "run_times": ["r²SCAN+rVV10 relaxation of a clean slab (72 atoms): 568 s on 16 vCPUs (AMD EPYC).", "search for sites and paths on the learned potential PET-MAD-S v1.6.0 (73 atoms): 67 s on 8 vCPUs (AMD EPYC).", "r²SCAN+rVV10 single points that steer the search in the DFT code, 3 runs (73 atoms): 311 to 649 s each on 16 vCPUs (AMD EPYC, Intel Xeon 6975P-C, Intel Xeon Platinum 8488C).", "search for sites and paths on the learned potential PET-MAD-S v1.6.0, corrected to the DFT points so far, 2 runs (73 atoms): 218 to 219 s each on 8 vCPUs (AMD EPYC).", "r²SCAN+rVV10 points that settle a minimum, and its search for lower states, in the DFT code (73 atoms): 2,067 s on 16 vCPUs (AMD EPYC).", "r²SCAN+rVV10 points that settle a saddle, and its search for lower states, in the DFT code (73 atoms): 845 s on 16 vCPUs (AMD EPYC).", "r²SCAN+rVV10 single point of a clean slab, with the search for lower states, in the DFT code (72 atoms): 603 s on 16 vCPUs (AMD EPYC).", "r²SCAN+rVV10 states of a free atom in the DFT code (1 atoms): 108 s on 8 vCPUs (AMD EPYC).", "r²SCAN+rVV10 single points for the adatom's vibrations in the DFT code, 2 runs (73 atoms): 383 to 1,551 s each on 16 vCPUs (Intel Xeon 6975P-C).", "rev-vdW-DF2 relaxation of a clean slab, 2 runs (72 atoms): 22 to 269 s each on 16 vCPUs (AMD EPYC).", "rev-vdW-DF2 single point of a clean slab, with the search for lower states, in the DFT code (72 atoms): 230 s on 16 vCPUs (AMD EPYC).", "rev-vdW-DF2 states of a free atom in the DFT code (1 atoms): 38 s on 8 vCPUs (AMD EPYC).", "rev-vdW-DF2 points that settle a minimum, and its search for lower states, in the DFT code (73 atoms): 515 s on 16 vCPUs (Intel Xeon 6975P-C).", "rev-vdW-DF2 points that settle a saddle, and its search for lower states, in the DFT code (73 atoms): 881 s on 16 vCPUs (Intel Xeon).", "RPBE relaxation of a clean slab, 2 runs (72 atoms): 26 to 219 s each on 16 vCPUs (AMD EPYC).", "RPBE single point of a clean slab, with the search for lower states, in the DFT code (72 atoms): 207 s on 16 vCPUs (AMD EPYC).", "RPBE states of a free atom in the DFT code (1 atoms): 17 s on 8 vCPUs (AMD EPYC).", "RPBE points that settle a minimum, and its search for lower states, in the DFT code (73 atoms): 634 s on 16 vCPUs (Intel Xeon 6975P-C).", "RPBE points that settle a saddle, and its search for lower states, in the DFT code (73 atoms): 687 s on 16 vCPUs (Intel Xeon)."]}